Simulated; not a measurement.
{"material": "Y₃Si₅ on GaN(0001)", "family": "contacts to nitride semiconductors", "design": {"semiconductor": "GaN", "face": "(0001)", "contact": "Y3Si5"}, "name": "Y₃Si₅ on GaN(0001)", "semiconductor": "GaN", "semiconductor_face": "(0001)", "contact": "Y3Si5", "contact_structure": "AlB₂ type with ordered vacancies", "contact_space_group": "P-62m", "spin": "none, so any magnetic order is left out", "terminating_element": null, "segregated_element": null, "method": "Periodic cells of alternating semiconductor and contact, each with two interfaces and its own orientation of the contact, which takes the strain. The learned potential PET-MAD chose each cell's endings and arrangement. Our DFT code then relaxed all but the semiconductor's middle in r²SCAN (PAW, 480 eV). A barrier joins r²SCAN's Fermi level to the bulk's HSE06 band edges through the electrostatic potential in that middle, with spin–orbit coupling in the valence edge. It is the named face's, and the interface energy is the mean of that face's and the opposite one's. The interface energy is against the bulk semiconductor and the strained contact, whose strain energy is the learned potential's, at the chemical potentials given, which are in the middle of any range that is left free, and against the pure element for any added atoms. That with no reservoir has each cell at the potentials that favour it least, of those that the two crystals allow. A relaxation has settled once its forces are under 0.12 eV/Å and the next step promises under 0.03 eV, or once they are under 0.35 eV/Å and two steps have gained under 0.03 eV.", "check_against_measurements": {"summary": "This method failed its comparison with measurements on such contacts. Against published electron barriers of 13 contacts on GaN and AlN, it was 1.16 eV off (root mean square), though studies of n-type and p-type layers differ by more than that among themselves. Within one study, the difference between two contacts was 1.00 eV off, which is worse than the 0.42 eV of predicting none. AlGaN₂, BN, most compounds and interface energies are unchecked. That comparison came before the search was made to favour stoichiometric faces, and a rerun of most of its cases was still worse than predicting none. The calculated gaps of GaN and AlN are 3.15 and 5.61 eV, against a measured 3.43 (Liu et al., MRS Proceedings) and 6.02 (Physical Review B 82, 075208, 2010). So these values are this method's, and aren't known to be a real contact's.", "properties": {}}, "notes": ["on this polar face the barrier is rough, as the potential's slope in the semiconductor's middle is followed in a straight line to the face", "every interface is clean and at 0 K; the search lets the outer 3 to 4 Å of each crystal mix, which for a reactive metal can take up most or all of the contact, as that may be only 11 Å thick", "the search is short and can miss the lowest arrangement, and the barriers have no image lowering or band bending", "the k-mesh is shifted to leave out the zone's centre, so states at a band's very edge aren't sampled; a negative barrier means that the Fermi level lies in the band, and its size is rough", "VASP supplied the band edges' small steps from the k-mesh to the true extrema, and the spin–orbit shift", "in choosing the cells, any more or less N than a stoichiometric face has was priced at whichever end of the semiconductor's range of chemical potentials favours it least", "the search could add or remove outer atoms, so the element that meets the contact needn't be the one that usually ends this face"], "caution": "Some of these results are doubtful; see the notes after them.", "electron_barrier_eV": -0.02, "hole_barrier_eV": 3.18, "hse06_band_gap_eV": 3.15, "interface_energy_J_per_m2": 0.71, "interface_energy_with_no_reservoir_J_per_m2": 2.03, "values_are": "means over the cells", "cells_without_a_result": 0, "barrier_standard_error_eV": 0.27, "barrier_standard_error_is": "from the 0.27 eV by which such a contact's cells usually scatter", "chemical_potentials_against_the_elements_eV": {"Ga": -0.65, "N": -0.65, "Y": -0.96, "Si": -0.58}, "cells": [{"contact_face": "(0001)", "contact_strains_percent": [-4.0, -4.0], "area_angstrom2": 35.2, "formula": "Ga32N35Si15Y13", "electron_barrier_eV": -0.02, "hole_barrier_eV": 3.18, "interface_energy_J_per_m2": 0.71, "rough_electron_barrier_at_the_opposite_face_eV": 0.21, "k_mesh": [6, 6, 1], "largest_force_eV_per_angstrom": 0.305, "relaxation_settled": true, "thickest_mixed_layer_angstrom": 1.5, "contact_atoms": 28, "contact_atoms_over_3.6_angstrom_from_the_semiconductors": 19, "structure_from_the_learned_potential": {"lattice_angstrom": [[6.377, 0.0, 0.0], [-3.188, 5.523, 0.0], [3.403, -2.277, 38.087]], "species": ["Si", "Si", "Si", "Si", "Si", "Y", "Y", "Y", "N", "N", "N", "N", "Ga", "Ga", "Ga", "Ga", "N", "N", "N", "N", "Ga", "Ga", "Ga", "Ga", "N", "N", "N", "N", "Ga", "Ga", "Ga", "Ga", "N", "N", "N", "N", "Ga", "Ga", "Ga", "Ga", "N", "N", "N", "N", "Ga", "Ga", "Ga", "Ga", "N", "N", "N", "N", "Ga", "Ga", "Ga", "Ga", "N", "N", "N", "N", "Ga", "Ga", "Ga", "Ga", "Ga", "Ga", "N", "N", "Ga", "N", "N", "Ga", "Y", "N", "N", "N", "Y", "Y", "Y", "Si", "Si", "Si", "Si", "Si", "Y", "Y", "Y", "Si", "Si", "Si", "Si", "Si", "Y", "Y", "Y"], "cartesian_positions_angstrom": [[1.615, 2.812, -14.853], [-1.576, 4.657, -14.784], [-0.758, 2.39, -14.768], [3.168, 0.977, -14.767], [2.433, 5.078, -14.777], [0.749, 0.992, -12.708], [3.619, 2.979, -12.708], [0.473, 4.478, -12.729], [1.598, 2.762, -10.932], [0.009, 5.504, -10.733], [4.768, 2.771, -10.732], [0.02, 0.013, -10.75], [-1.587, 4.607, -10.029], [-0.031, 1.888, -10.026], [1.655, 4.607, -10.03], [3.174, 1.792, -10.032], [1.606, 4.596, -8.115], [0.006, 1.852, -8.113], [3.181, 1.84, -8.115], [-1.591, 4.605, -8.105], [0.01, 0.006, -7.449], [0.004, 5.518, -7.452], [4.778, 2.767, -7.451], [1.598, 2.763, -7.44], [0.001, 0.003, -5.516], [4.782, 2.761, -5.517], [0.004, 5.522, -5.517], [1.596, 2.762, -5.511], [1.597, 4.604, -4.859], [3.19, 1.84, -4.859], [-1.592, 4.603, -4.862], [-0.0, 1.843, -4.859], [1.594, 4.602, -2.917], [3.188, 1.841, -2.917], [-1.594, 4.602, -2.917], [0.0, 1.841, -2.917], [0.0, 0.0, -2.277], [4.783, 2.761, -2.277], [0.0, 5.522, -2.277], [1.594, 2.761, -2.277], [0.0, 0.0, -0.32], [4.783, 2.761, -0.32], [0.0, 5.522, -0.32], [1.594, 2.761, -0.32], [1.594, 4.602, 0.32], [3.188, 1.841, 0.32], [-1.594, 4.602, 0.32], [0.0, 1.841, 0.32], [1.594, 4.602, 2.277], [3.188, 1.841, 2.277], [-1.594, 4.602, 2.277], [0.0, 1.841, 2.277], [0.0, 0.0, 2.917], [4.783, 2.761, 2.917], [0.0, 5.522, 2.917], [1.594, 2.761, 2.917], [0.015, 0.003, 4.902], [4.81, 2.717, 4.996], [-0.084, 5.573, 4.813], [1.616, 2.765, 4.91], [1.563, 4.636, 5.439], [3.165, 1.833, 5.585], [-1.599, 4.587, 5.489], [0.08, 1.818, 5.588], [0.554, 5.086, 7.448], [-1.486, 2.619, 7.948], [-1.452, 4.496, 7.604], [3.283, 1.636, 7.744], [6.476, -0.163, 8.204], [0.184, 1.732, 7.778], [1.759, 4.487, 8.914], [1.772, 2.562, 8.946], [3.278, 0.2, 10.073], [2.063, 2.026, 10.818], [-1.116, 4.39, 11.45], [4.894, 0.59, 11.583], [4.048, 2.567, 12.212], [0.759, 0.615, 12.23], [0.862, 4.252, 12.612], [3.307, 4.252, 14.67], [1.841, 2.352, 14.662], [-0.527, 2.737, 14.713], [2.641, 0.133, 14.752], [4.989, 0.552, 14.801], [3.882, 2.285, 16.886], [0.703, 0.644, 16.891], [0.881, 4.207, 16.878], [-0.534, 2.777, 19.016], [5.013, 0.537, 19.021], [1.824, 2.377, 19.017], [2.659, 0.134, 19.015], [3.351, 4.222, 19.017], [3.891, 2.288, 21.161], [0.714, 0.634, 21.161], [0.87, 4.214, 21.159]]}, "structure_relaxed_in_r2scan": {"lattice_angstrom": [[6.377, 0.0, 0.0], [-3.188, 5.523, 0.0], [3.402, -2.269, 38.062]], "species": ["Si", "Si", "Si", "Si", "Si", "Y", "Y", "Y", "N", "N", "N", "N", "Ga", "Ga", "Ga", "Ga", "N", "N", "N", "N", "Ga", "Ga", "Ga", "Ga", "N", "N", "N", "N", "Ga", "Ga", "Ga", "Ga", "N", "N", "N", "N", "Ga", "Ga", "Ga", "Ga", "N", "N", "N", "N", "Ga", "Ga", "Ga", "Ga", "N", "N", "N", "N", "Ga", "Ga", "Ga", "Ga", "N", "N", "N", "N", "Ga", "Ga", "Ga", "Ga", "Ga", "Ga", "N", "N", "Ga", "N", "N", "Ga", "Y", "N", "N", "N", "Y", "Y", "Y", "Si", "Si", "Si", "Si", "Si", "Y", "Y", "Y", "Si", "Si", "Si", "Si", "Si", "Y", "Y", "Y"], "cartesian_positions_angstrom": [[1.615, 2.795, -14.847], [-1.598, 4.657, -14.796], [-0.76, 2.397, -14.78], [3.168, 0.945, -14.776], [2.395, 5.064, -14.775], [0.743, 0.968, -12.749], [3.6, 2.971, -12.748], [0.433, 4.442, -12.762], [1.598, 2.768, -10.897], [0.008, 5.502, -10.714], [4.759, 2.777, -10.716], [0.025, 0.025, -10.716], [-1.591, 4.609, -10.04], [-0.029, 1.888, -10.045], [1.646, 4.614, -10.05], [3.172, 1.802, -10.048], [1.608, 4.599, -8.103], [0.004, 1.857, -8.1], [3.181, 1.839, -8.102], [-1.59, 4.605, -8.083], [0.01, 0.009, -7.463], [0.006, 5.518, -7.463], [4.777, 2.767, -7.462], [1.598, 2.765, -7.451], [-0.001, 0.006, -5.509], [4.779, 2.763, -5.508], [0.002, 5.524, -5.509], [1.594, 2.765, -5.503], [1.595, 4.607, -4.87], [3.188, 1.842, -4.869], [-1.595, 4.605, -4.873], [-0.003, 1.845, -4.869], [1.594, 4.602, -2.917], [3.188, 1.841, -2.917], [-1.594, 4.602, -2.917], [0.0, 1.841, -2.917], [0.0, 0.0, -2.277], [4.783, 2.761, -2.277], [0.0, 5.522, -2.277], [1.594, 2.761, -2.277], [0.0, 0.0, -0.32], [4.783, 2.761, -0.32], [0.0, 5.522, -0.32], [1.594, 2.761, -0.32], [1.594, 4.602, 0.32], [3.188, 1.841, 0.32], [-1.594, 4.602, 0.32], [0.0, 1.841, 0.32], [1.594, 4.602, 2.277], [3.188, 1.841, 2.277], [-1.594, 4.602, 2.277], [0.0, 1.841, 2.277], [0.0, 0.0, 2.917], [4.783, 2.761, 2.917], [0.0, 5.522, 2.917], [1.594, 2.761, 2.917], [0.018, -0.001, 4.896], [4.822, 2.723, 4.963], [-0.086, 5.58, 4.797], [1.62, 2.758, 4.89], [1.56, 4.625, 5.431], [3.186, 1.843, 5.598], [-1.588, 4.582, 5.51], [0.082, 1.82, 5.614], [0.563, 5.138, 7.433], [-1.453, 2.637, 8.102], [-1.418, 4.507, 7.589], [3.324, 1.648, 7.682], [6.531, -0.142, 8.23], [0.206, 1.736, 7.717], [1.786, 4.501, 8.839], [1.812, 2.558, 8.882], [3.295, 0.165, 10.095], [2.051, 1.978, 10.714], [-1.129, 4.393, 11.431], [4.893, 0.59, 11.596], [4.031, 2.578, 12.198], [0.745, 0.634, 12.222], [0.849, 4.262, 12.678], [3.301, 4.271, 14.664], [1.844, 2.344, 14.648], [-0.531, 2.707, 14.678], [2.59, 0.092, 14.768], [4.956, 0.539, 14.83], [3.854, 2.264, 16.877], [0.683, 0.648, 16.891], [0.872, 4.194, 16.869], [-0.569, 2.787, 18.992], [5.01, 0.536, 19.011], [1.799, 2.379, 19.006], [2.656, 0.143, 19.007], [3.344, 4.208, 18.988], [3.858, 2.244, 21.137], [0.699, 0.63, 21.146], [0.868, 4.211, 21.148]]}}], "notes_on_the_results": {"notes": ["in cell 1 one or more of the contact's atoms have at least four N neighbours, as in their nitride, which the mixed layer's thickness can miss; the barrier is that of this reacted interface", "in cell 1 the two interfaces together hold much more N than the semiconductor's formula gives, as the search could add and remove atoms; a real contact with less N to draw on could have another barrier", "at electron barriers under 0.29 eV the Fermi level is inside r²SCAN's own conduction band, whose electrons may hold the barrier up", "in its cell the two crystals have mixed, so the interface isn't abrupt: the barrier there is that of the mixed layer found, and not of the contact's own crystal and face, and the interface energy includes the heat of that reaction, as far as this thin cell and short search let it go", "the search could add or remove atoms at the chemical potentials given, as if from a reservoir, and the interface energy includes what that gained; had the two crystals been their only source, with pure elements left over, the same cells would give 2.03 J/m², or less if those elements reacted in turn"]}, "run_times": ["structure search with the learned potential PET-MAD (95 atoms): 520 s on 16 vCPUs (AMD EPYC).", "r²SCAN relaxation in our DFT code (95 atoms): 136 s on 16 vCPUs (AMD EPYC).", "r²SCAN single point in our DFT code (95 atoms): 370 s on 16 vCPUs (AMD EPYC)."]}